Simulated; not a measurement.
{"material": "RuO₂ on AlGaAs₂(001)", "family": "semiconductors under one contact", "design": {"semiconductor": "AlGaAs2", "face": "(001)", "contact": "RuO2"}, "name": "RuO₂ on AlGaAs₂(001)", "semiconductor": "AlGaAs2", "semiconductor_face": "(001)", "contact": "RuO2", "contact_structure": "rutile type", "contact_space_group": "P4_2/mnm", "spin": "none, so any magnetic order is left out", "terminating_element": null, "segregated_element": null, "method": "Periodic cells of alternating semiconductor and contact, each with two interfaces and its own orientation of the contact, which takes the strain. The learned potential PET-MAD chose each cell's endings and arrangement. Our DFT code then relaxed all but the semiconductor's middle in r²SCAN (PAW, 480 eV). A barrier joins r²SCAN's Fermi level to the bulk's HSE06 band edges through the electrostatic potential in that middle, with spin–orbit coupling in the valence edge. It and the interface energy are means of the cell's two interfaces. The interface energy is against the bulk semiconductor and the strained contact, whose strain energy is the learned potential's, at the chemical potentials given, which are in the middle of any range that is left free, and against the pure element for any added atoms. That with no reservoir has each cell at the potentials that favour it least, of those that the two crystals allow with the difference between the two mixed elements held as given. A relaxation has settled once its forces are under 0.12 eV/Å and the next step promises under 0.03 eV, or once they are under 0.35 eV/Å and two steps have gained under 0.03 eV.", "check_against_measurements": {"summary": "The calculated electron barriers were compared with 84 published values, for cleanly laid metals and a few silicides on 16 semiconductors, and their difference between two semiconductors under one contact was 0.42 eV off (root mean square), or 0.38 eV without two partly finished cases. Diamond, SiC, GaN and ZnO were then set aside, as their barriers had been 0.6 to 1.2 eV off in separate checks of changing the contact, and on the other eleven it was 0.30 eV off, against 0.58 eV for predicting none, with barriers that were 0.16 eV too low on average, and nearly 0.4 eV on ZnS, ZnTe and CdTe. The difference between two contacts on one III–V crystal was worse than predicting none, and so was that between two nitrides or other such compounds on Si or Ge. On Ge, counting a later comparison, six of the seven contacts that were calculated under 0.35 eV measure 0.49 to 0.60. The ordered alloys, InAs, GaSb, AlSb, AlP, BP, BAs, BeTe, CdSe, the polar faces of CdS, compound contacts on any of these but Si and Ge, hole barriers, interface energies and the effect of changing the face are unchecked.", "properties": {"electron barrier": {"bar": "missed, with an error in a change of 0.42 eV, against a bar of 0.40 and 1.50 for predicting no change, once two partly finished cases are counted", "least_change_taken_as_resolved": "0.45 eV"}}, "failed": {"a barrier's change between two contacts on one III–V crystal": "an error in a change of 0.22 eV, against a bar of 0.40 and 0.17 for predicting no change", "a barrier's change between two nitrides or other such compounds on Si or Ge": "an error in a change of 0.36 eV, against a bar of 0.40 and 0.26 for predicting no change"}}, "notes": ["arsenic's chemical potential is against its layers as r²SCAN relaxed them, which lie much further apart than in grey arsenic", "every interface is clean and at 0 K; the search lets the outer 3 to 4 Å of each crystal mix, which for a reactive metal can take up most or all of the contact, as that may be only 11 Å thick", "the search is short and can miss the lowest arrangement, and the barriers have no image lowering or band bending", "the k-mesh is shifted to leave out the zone's centre, so states at a band's very edge aren't sampled; a negative barrier means that the Fermi level lies in the band, and its size is rough", "VASP supplied the band edges' small steps from the k-mesh to the true extrema, and the spin–orbit shift", "the two mixed elements' chemical potentials differ as the energies of formation of AlAs and GaAs do, or as nearly as the contact allows", "AlGaAs₂ is an ordered crystal, which stands for the alloy with equal parts", "a parent compound's calculated gap is 0.2 to 0.4 eV too narrow, so this crystal's is probably narrower than the real alloy's"], "caution": "Some of these results are doubtful; see the notes after them.", "electron_barrier_eV": 1.0, "hole_barrier_eV": 0.74, "hse06_band_gap_eV": 1.74, "interface_energy_J_per_m2": -4.07, "interface_energy_with_no_reservoir_J_per_m2": -2.61, "values_are": "means over the cells", "cells_without_a_result": 0, "barrier_standard_error_eV": 0.32, "barrier_standard_error_is": "from the difference between a cell's two interfaces", "chemical_potentials_against_the_elements_eV": {"Al": -0.79, "Ga": -0.45, "As": -0.45, "Ru": -1.77, "O": -0.89}, "cells": [{"contact_face": "(100)", "contact_strains_percent": [0.2, -3.7], "area_angstrom2": 80.6, "formula": "Al29As40Ga20O72Ru30", "electron_barrier_eV": 1.0, "hole_barrier_eV": 0.74, "interface_energy_J_per_m2": -4.07, "rough_electron_barriers_at_the_semiconductors_upper_and_lower_faces_from_the_field_in_its_middle_eV": [1.32, 0.67], "k_mesh": [4, 4, 1], "largest_force_eV_per_angstrom": 0.125, "relaxation_settled": true, "thickest_mixed_layer_angstrom": 2.3, "contact_atoms": 102, "contact_atoms_over_3.6_angstrom_from_the_semiconductors": 44, "structure_from_the_learned_potential": {"lattice_angstrom": [[4.015, 8.029, 0.0], [-8.029, 4.015, 0.0], [2.363, 1.216, 37.681]], "species": ["O", "O", "O", "O", "O", "O", "O", "O", "O", "O", "O", "O", "Ru", "Ru", "Ru", "Ru", "Ru", "Ru", "O", "Al", "Al", "O", "O", "O", "O", "O", "O", "O", "O", "O", "O", "Al", "Al", "O", "Al", "Al", "Al", "As", "As", "As", "As", "As", "Ga", "Ga", "Ga", "Ga", "Ga", "As", "As", "As", "As", "As", "Al", "Al", "Al", "Al", "Al", "As", "As", "As", "As", "As", "Ga", "Ga", "Ga", "Ga", "Ga", "As", "As", "As", "As", "As", "Al", "Al", "Al", "Al", "Al", "As", "As", "As", "As", "As", "Ga", "Ga", "Ga", "Ga", "Ga", "As", "As", "As", "As", "As", "Al", "Al", "Al", "Al", "Al", "As", "As", "As", "As", "As", "Ga", "Ga", "Ga", "Ga", "Ga", "As", "As", "As", "As", "As", "Al", "Al", "O", "Al", "O", "Al", "Al", "O", "O", "O", "O", "O", "Al", "O", "O", "O", "O", "O", "Ru", "Al", "Ru", "Ru", "Ru", "Ru", "Ru", "O", "O", "O", "O", "O", "O", "O", "O", "O", "O", "O", "O", "Ru", "Ru", "Ru", "Ru", "Ru", "Ru", "O", "O", "O", "O", "O", "O", "O", "O", "O", "O", "O", "O", "Ru", "Ru", "Ru", "Ru", "Ru", "Ru", "O", "O", "O", "O", "O", "O", "O", "O", "O", "O", "O", "O", "Ru", "Ru", "Ru", "Ru", "Ru", "Ru"], "cartesian_positions_angstrom": [[-2.295, 4.927, -14.444], [-5.038, 6.315, -14.457], [0.397, 3.614, -14.371], [2.374, 7.659, -14.376], [-2.941, 10.341, -14.444], [-0.294, 9.003, -14.233], [-4.598, 3.67, -13.915], [0.692, 0.98, -13.96], [-1.972, 2.279, -13.83], [0.053, 6.213, -13.77], [-2.624, 7.766, -13.66], [2.827, 5.244, -13.582], [-6.338, 3.586, -13.176], [-1.729, 6.0, -13.011], [-1.01, 0.82, -13.003], [-3.687, 2.234, -12.906], [0.966, 4.683, -12.898], [-4.544, 7.397, -12.949], [-3.574, 5.889, -12.117], [-2.179, 8.471, -12.036], [3.107, 5.893, -11.895], [-0.713, 4.695, -11.83], [1.343, 8.91, -11.742], [-1.531, 10.083, -11.767], [1.875, 3.207, -11.766], [4.048, 7.346, -11.667], [-3.81, 8.639, -11.4], [-0.43, 1.969, -11.485], [-1.186, 7.239, -11.386], [1.532, 5.902, -11.211], [-3.106, 3.375, -11.096], [-3.926, 4.87, -10.772], [-0.132, 6.029, -10.739], [-5.76, 4.647, -10.712], [1.116, 2.073, -10.709], [-2.535, 11.032, -10.618], [-1.982, 2.102, -10.637], [-0.279, 2.058, -8.628], [-3.269, 5.87, -8.519], [-0.52, 10.056, -8.45], [-3.047, 10.118, -8.428], [-0.732, 5.987, -8.38], [-3.858, 7.979, -7.23], [-7.938, 4.099, -7.154], [-0.093, 3.959, -7.116], [-0.136, 8.065, -7.063], [-3.972, 3.95, -7.018], [-6.001, 4.084, -5.634], [2.048, 4.025, -5.843], [2.004, 8.001, -5.778], [-1.998, 3.977, -5.589], [-2.052, 8.018, -5.58], [-2.007, 10.037, -4.256], [-6.022, 6.022, -4.256], [2.007, 6.022, -4.256], [-2.007, 2.007, -4.256], [-2.007, 6.022, -4.256], [0.0, 10.037, -2.844], [-4.015, 6.022, -2.844], [-4.015, 10.037, -2.844], [0.0, 2.007, -2.844], [0.0, 6.022, -2.844], [-4.015, 4.015, -1.422], [-4.015, 8.029, -1.422], [0.0, 0.0, -1.422], [0.0, 4.015, -1.422], [0.0, 8.029, -1.422], [-6.022, 4.015, 0.0], [2.007, 4.015, 0.0], [2.007, 8.029, 0.0], [-2.007, 4.015, 0.0], [-2.007, 8.029, 0.0], [-2.007, 10.037, 1.411], [-6.022, 6.022, 1.411], [2.007, 6.022, 1.411], [-2.007, 2.007, 1.411], [-2.007, 6.022, 1.411], [0.0, 10.037, 2.822], [-4.015, 6.022, 2.822], [-4.015, 10.037, 2.822], [0.0, 2.007, 2.822], [0.0, 6.022, 2.822], [-4.015, 4.015, 4.245], [-4.015, 8.029, 4.245], [0.0, 0.0, 4.245], [0.0, 4.015, 4.245], [0.0, 8.029, 4.245], [-6.024, 3.989, 5.68], [1.997, 4.06, 5.664], [1.994, 8.003, 5.674], [-2.006, 4.003, 5.665], [-1.98, 8.03, 5.67], [-6.038, 6.049, 7.012], [-2.111, 1.984, 7.058], [-1.887, 6.014, 7.066], [-2.014, 10.012, 7.127], [2.015, 6.032, 7.154], [-3.956, 6.084, 8.307], [-0.075, 1.945, 8.357], [-4.006, 9.942, 8.566], [-0.038, 10.028, 8.597], [0.047, 6.02, 8.642], [-4.074, 4.177, 9.777], [-7.947, 4.001, 9.839], [-0.004, 3.837, 9.882], [-3.936, 7.859, 9.998], [-0.143, 8.059, 10.169], [-6.03, 7.035, 11.133], [-2.027, 4.457, 11.177], [-5.995, 4.534, 11.26], [2.117, 8.025, 11.287], [-2.214, 8.633, 11.615], [1.826, 6.347, 12.992], [-1.535, 6.086, 13.106], [-2.49, 7.548, 13.136], [-2.823, 3.559, 13.184], [0.153, 6.184, 13.447], [-5.898, 7.488, 13.486], [-1.139, 0.856, 13.47], [-5.19, 9.059, 13.551], [-7.506, 5.005, 13.899], [-4.396, 3.4, 14.008], [-2.137, 2.174, 14.072], [-2.177, 4.892, 14.29], [-6.144, 3.888, 14.128], [-2.896, 10.348, 14.277], [0.59, 3.652, 14.386], [-0.431, 8.718, 14.352], [2.374, 7.439, 14.352], [-5.176, 6.147, 14.372], [-2.213, 8.701, 15.208], [-3.727, 1.974, 15.313], [0.528, 7.236, 15.331], [-4.557, 10.007, 15.393], [-3.96, 4.887, 15.48], [-1.123, 3.465, 15.505], [-6.868, 6.155, 15.528], [-5.879, 4.468, 16.019], [-1.242, 7.189, 16.137], [-2.975, 3.304, 16.32], [1.67, 5.883, 16.24], [-3.814, 8.505, 16.334], [-1.261, 9.995, 16.472], [-0.486, 1.916, 16.473], [1.142, 8.722, 16.52], [-4.08, 11.226, 16.837], [-0.632, 4.68, 16.878], [-3.456, 5.962, 16.937], [-6.132, 7.223, 16.911], [-3.677, 2.045, 17.899], [-1.684, 6.088, 17.75], [-6.354, 3.337, 17.705], [-4.398, 7.402, 17.819], [-1.093, 0.657, 17.76], [1.078, 4.762, 17.76], [0.088, 6.242, 18.606], [-1.956, 2.139, 18.722], [-2.635, 7.539, 18.668], [-4.62, 3.537, 18.65], [-5.245, 8.936, 18.697], [-7.358, 4.773, 18.604], [-0.285, 8.848, 19.21], [-2.238, 4.864, 19.196], [-2.909, 10.234, 19.165], [-5.01, 6.179, 19.201], [2.375, 7.518, 19.169], [0.42, 3.551, 19.147], [0.659, 7.369, 20.09], [-1.294, 3.372, 20.087], [-2.019, 8.756, 20.082], [-4.01, 4.724, 20.064], [-4.658, 10.123, 20.095], [-6.784, 6.015, 20.034], [-1.094, 7.265, 20.939], [-3.038, 3.254, 20.956], [-3.757, 8.635, 20.959], [-5.781, 4.574, 20.903], [1.628, 5.906, 20.971], [-0.464, 1.862, 21.031], [1.221, 8.533, 21.549], [-0.704, 4.589, 21.488], [-1.383, 9.951, 21.518], [-3.43, 5.935, 21.462], [-4.092, 11.291, 21.55], [-6.148, 7.199, 21.434], [-3.621, 2.066, 22.37], [-1.672, 6.071, 22.338], [-6.342, 3.448, 22.348], [-4.397, 7.412, 22.31], [-1.051, 0.685, 22.485], [1.029, 4.674, 22.377]]}, "structure_relaxed_in_r2scan": {"lattice_angstrom": [[4.015, 8.029, 0.0], [-8.029, 4.015, 0.0], [2.359, 1.202, 37.676]], "species": ["O", "O", "O", "O", "O", "O", "O", "O", "O", "O", "O", "O", "Ru", "Ru", "Ru", "Ru", "Ru", "Ru", "O", "Al", "Al", "O", "O", "O", "O", "O", "O", "O", "O", "O", "O", "Al", "Al", "O", "Al", "Al", "Al", "As", "As", "As", "As", "As", "Ga", "Ga", "Ga", "Ga", "Ga", "As", "As", "As", "As", "As", "Al", "Al", "Al", "Al", "Al", "As", "As", "As", "As", "As", "Ga", "Ga", "Ga", "Ga", "Ga", "As", "As", "As", "As", "As", "Al", "Al", "Al", "Al", "Al", "As", "As", "As", "As", "As", "Ga", "Ga", "Ga", "Ga", "Ga", "As", "As", "As", "As", "As", "Al", "Al", "Al", "Al", "Al", "As", "As", "As", "As", "As", "Ga", "Ga", "Ga", "Ga", "Ga", "As", "As", "As", "As", "As", "Al", "Al", "O", "Al", "O", "Al", "Al", "O", "O", "O", "O", "O", "Al", "O", "O", "O", "O", "O", "Ru", "Al", "Ru", "Ru", "Ru", "Ru", "Ru", "O", "O", "O", "O", "O", "O", "O", "O", "O", "O", "O", "O", "Ru", "Ru", "Ru", "Ru", "Ru", "Ru", "O", "O", "O", "O", "O", "O", "O", "O", "O", "O", "O", "O", "Ru", "Ru", "Ru", "Ru", "Ru", "Ru", "O", "O", "O", "O", "O", "O", "O", "O", "O", "O", "O", "O", "Ru", "Ru", "Ru", "Ru", "Ru", "Ru"], "cartesian_positions_angstrom": [[-2.311, 5.008, -14.44], [-5.032, 6.386, -14.446], [0.37, 3.647, -14.398], [2.362, 7.718, -14.362], [-2.981, 10.414, -14.451], [-0.315, 9.025, -14.272], [-4.624, 3.704, -13.918], [0.681, 1.045, -13.958], [-1.996, 2.352, -13.861], [0.043, 6.241, -13.766], [-2.65, 7.846, -13.616], [2.806, 5.305, -13.546], [-6.379, 3.616, -13.173], [-1.76, 6.052, -13.017], [-1.027, 0.895, -13.05], [-3.714, 2.258, -12.964], [0.976, 4.675, -12.897], [-4.582, 7.457, -12.926], [-3.605, 5.93, -12.117], [-2.199, 8.516, -11.984], [3.092, 5.948, -11.834], [-0.708, 4.758, -11.882], [1.32, 8.925, -11.79], [-1.551, 10.125, -11.775], [1.841, 3.173, -11.787], [4.037, 7.397, -11.626], [-3.83, 8.694, -11.361], [-0.466, 2.028, -11.498], [-1.199, 7.279, -11.369], [1.527, 5.896, -11.152], [-3.128, 3.395, -11.107], [-3.942, 4.885, -10.794], [-0.141, 6.069, -10.748], [-5.769, 4.664, -10.694], [1.079, 2.056, -10.723], [-2.538, 11.055, -10.604], [-2.023, 2.109, -10.675], [-0.296, 2.035, -8.622], [-3.271, 5.868, -8.518], [-0.528, 10.044, -8.434], [-3.054, 10.122, -8.425], [-0.753, 5.973, -8.379], [-3.866, 7.974, -7.231], [-7.937, 4.09, -7.143], [-0.097, 3.943, -7.116], [-0.136, 8.054, -7.044], [-3.966, 3.951, -7.013], [-5.998, 4.085, -5.634], [2.043, 4.026, -5.835], [2.01, 7.994, -5.766], [-1.996, 3.975, -5.586], [-2.061, 8.021, -5.583], [-2.007, 10.037, -4.256], [-6.022, 6.022, -4.256], [2.007, 6.022, -4.256], [-2.007, 2.007, -4.256], [-2.007, 6.022, -4.256], [0.0, 10.037, -2.844], [-4.015, 6.022, -2.844], [-4.015, 10.037, -2.844], [0.0, 2.007, -2.844], [0.0, 6.022, -2.844], [-4.015, 4.015, -1.422], [-4.015, 8.029, -1.422], [0.0, 0.0, -1.422], [0.0, 4.015, -1.422], [0.0, 8.029, -1.422], [-6.022, 4.015, 0.0], [2.007, 4.015, 0.0], [2.007, 8.029, 0.0], [-2.007, 4.015, 0.0], [-2.007, 8.029, 0.0], [-2.007, 10.037, 1.411], [-6.022, 6.022, 1.411], [2.007, 6.022, 1.411], [-2.007, 2.007, 1.411], [-2.007, 6.022, 1.411], [0.0, 10.037, 2.822], [-4.015, 6.022, 2.822], [-4.015, 10.037, 2.822], [0.0, 2.007, 2.822], [0.0, 6.022, 2.822], [-4.015, 4.015, 4.245], [-4.015, 8.029, 4.245], [0.0, 0.0, 4.245], [0.0, 4.015, 4.245], [0.0, 8.029, 4.245], [-6.023, 3.991, 5.668], [1.997, 4.062, 5.654], [1.992, 8.011, 5.66], [-2.005, 4.002, 5.654], [-1.98, 8.03, 5.66], [-6.04, 6.049, 7.009], [-2.104, 1.987, 7.061], [-1.886, 6.009, 7.061], [-2.004, 10.014, 7.121], [2.012, 6.041, 7.141], [-3.957, 6.091, 8.29], [-0.069, 1.95, 8.36], [-4.004, 9.964, 8.539], [-0.031, 10.028, 8.595], [0.049, 6.027, 8.631], [-4.071, 4.184, 9.76], [-7.929, 4.01, 9.841], [0.008, 3.85, 9.87], [-3.917, 7.888, 9.961], [-0.141, 8.056, 10.177], [-6.012, 7.062, 11.117], [-2.019, 4.447, 11.158], [-5.976, 4.571, 11.253], [2.13, 8.007, 11.285], [-2.197, 8.634, 11.591], [1.824, 6.343, 13.012], [-1.521, 6.067, 13.085], [-2.502, 7.502, 13.023], [-2.864, 3.557, 13.166], [0.154, 6.204, 13.487], [-5.852, 7.503, 13.478], [-1.152, 0.847, 13.486], [-5.168, 9.073, 13.566], [-7.52, 5.014, 13.924], [-4.436, 3.414, 14.022], [-2.176, 2.165, 14.043], [-2.18, 4.878, 14.262], [-6.174, 3.908, 14.238], [-2.936, 10.362, 14.315], [0.61, 3.675, 14.372], [-0.508, 8.72, 14.402], [2.357, 7.431, 14.384], [-5.172, 6.221, 14.444], [-2.275, 8.76, 15.297], [-3.743, 1.996, 15.293], [0.503, 7.265, 15.381], [-4.574, 10.018, 15.443], [-3.956, 4.913, 15.488], [-1.106, 3.488, 15.469], [-6.918, 6.219, 15.555], [-5.894, 4.512, 16.048], [-1.267, 7.219, 16.192], [-2.972, 3.305, 16.296], [1.616, 5.908, 16.288], [-3.849, 8.511, 16.418], [-1.281, 10.055, 16.502], [-0.527, 1.922, 16.482], [1.129, 8.746, 16.505], [-4.109, 11.267, 16.869], [-0.671, 4.7, 16.869], [-3.479, 5.952, 16.95], [-6.17, 7.275, 16.97], [-3.683, 2.08, 17.922], [-1.716, 6.099, 17.765], [-6.385, 3.396, 17.738], [-4.42, 7.377, 17.852], [-1.114, 0.696, 17.794], [1.001, 4.789, 17.796], [0.06, 6.302, 18.623], [-1.967, 2.192, 18.759], [-2.641, 7.565, 18.681], [-4.645, 3.582, 18.646], [-5.298, 8.935, 18.686], [-7.37, 4.838, 18.65], [-0.295, 8.914, 19.231], [-2.267, 4.889, 19.197], [-2.941, 10.261, 19.16], [-5.015, 6.206, 19.217], [2.364, 7.559, 19.186], [0.37, 3.583, 19.196], [0.636, 7.432, 20.102], [-1.354, 3.4, 20.122], [-2.037, 8.776, 20.071], [-4.041, 4.739, 20.096], [-4.697, 10.127, 20.07], [-6.775, 6.047, 20.086], [-1.119, 7.286, 20.954], [-3.097, 3.254, 20.985], [-3.783, 8.632, 20.945], [-5.812, 4.578, 20.938], [1.58, 5.934, 20.961], [-0.478, 1.885, 21.05], [1.202, 8.579, 21.591], [-0.763, 4.605, 21.494], [-1.443, 9.951, 21.532], [-3.452, 5.955, 21.465], [-4.133, 11.271, 21.543], [-6.151, 7.241, 21.474], [-3.698, 2.098, 22.383], [-1.697, 6.115, 22.354], [-6.39, 3.451, 22.36], [-4.377, 7.456, 22.318], [-1.055, 0.683, 22.49], [0.99, 4.753, 22.363]]}}], "notes_on_the_results": {"notes": ["in its cell the two crystals have mixed, so the interface isn't abrupt: the barrier there is that of the mixed layer found, and not of the contact's own crystal and face, and the interface energy includes the heat of that reaction, as far as this thin cell and short search let it go", "the search could add or remove atoms at the chemical potentials given, as if from a reservoir, and the interface energy includes what that gained; had the two crystals been their only source, with pure elements left over or the alloy's proportions shifted, the same cells would give −2.61 J/m², or less if those elements reacted in turn", "along (001) this ordered alloy is a stack of pure planes, and the search tried only three of each face's four endings, so which parent compound's layer meets the contact, and a surplus of up to a plane, may come from that limit or from only a slight preference"]}, "run_times": ["structure search with the learned potential PET-MAD, 4 runs (191 to 218 atoms): 971 to 1,475 s each on 16 vCPUs (AMD EPYC).", "r²SCAN relaxation in our DFT code (191 atoms): 483 s on 16 vCPUs (AMD EPYC).", "r²SCAN single point in our DFT code (191 atoms): 1,403 s on 16 vCPUs (AMD EPYC)."]}